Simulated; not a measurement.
{"formula": "K3B6O10Cl", "space_group": "R3m", "property": "the band gap in LAK, TASK, mTASK or HLE17, semilocal stand-ins for a hybrid", "method": {"name": "a meta-GGA made for gaps, starting from the crystal as relaxed in r²SCAN", "program": "VASP 6.6.1", "settings": {"functional": "mTASK"}, "run_in": "mTASK", "in_general": "Each meta-GGA is self-consistent on the ground state's structure and magnetic order, without spin–orbit coupling. In our tests against measured gaps, mean errors for s–p semiconductors and wide-gap insulators were: TASK +0.1 and −0.5 eV, mTASK +0.4 and +0.5, LAK −0.2 and −2.4, HLE17 −0.3 and −1.7, and r²SCAN −0.6 and −2.5. All were low for oxides with empty d shells, and TASK averaged −0.7 in oxides and fluorides. VASP gives the levels, and our own scripts find the band edges. Any check in GPAW calls Libxc through a wrapper of our own for LAK and HLE17, and makes some of its PAW files afresh."}, "values": {"band_gap_in_mTASK_in_eV": 9.48, "excess_of_the_least_direct_gap_over_the_band_gap_in_mTASK_in_eV": 0.05}, "structure": {"cell": {"a": 10.073, "c": 8.86}, "sites": [["K", "9b", 0.1538, 0.8462, 0], ["B", "9b", 0.1506, 0.8494, 0.5538], ["B", "9b", 0.246, 0.754, 0.3354], ["O", "3a", 0, 0, 0.6601], ["O", "9b", 0.2228, 0.7772, 0.4925], ["O", "18c", 0.0994, 0.4319, 0.257], ["Cl", "3a", 0, 0, 0.2098]], "relaxed_in": "r²SCAN", "starting_structure": "a measured one from the Crystallography Open Database"}, "notes_on_the_results": {"notes": ["Band gap in mTASK, by VASP, on the structure that r²SCAN gave: 9.48 eV, indirect, from Γ to the zone-boundary point k = (0, 1, 0.5). The least direct gap is 9.53 eV, at the zone-boundary point k = (0, 1, 0.5). Here k is in the reciprocal axes of the conventional cell.", "Band gap in r²SCAN itself, by our DFT code in the ground state: 6.11 eV, direct, at Γ."]}, "run_times": {"this_calculation": ["VASP, mTASK ground state and band-edge search (20 atoms, 54 k-points): 2.3 min on 16 vCPUs (AMD EPYC)."]}}